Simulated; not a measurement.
{"formula": "SrCaGa4O8", "space_group": "Imm2", "property": "orbital make-up of the electronic states", "method": {"name": "r²SCAN, with Löwdin's projections of the states", "program": "our DFT code", "known_error": "In our tests on 61 crystals, our DFT code and VASP agreed within 0.05 eV on a centre and 1 point on a share nine times in ten, but another choice of orbitals often changes a share by 10 to 60% of itself, and typically moves a centre by 0.1 eV, or by 0.3 for an early metal's d and 0.7 for a metal's p."}, "notes": ["Our DFT code projects the states on free atoms' orbitals, made orthogonal by Löwdin's method, and our own script averages over energy, so counts and shares are approximate.", "A shell's centre is the mean energy of the middle 80% of its filled states, over all its element's atoms, and its marks are the means around their 10% and 90% points. Its count includes its share of the bonds, so a formally empty shell has one too.", "What a shell has below the lowest energy that is counted, as in the 2s bands of N, O and F, is left out, so its count can be short.", "Energies are from the valence-band top, and states are counted down to −12 eV, or −17 for Ga 4s. A shell may have gaps between its marks, so its centre is a mean and needn't be a level. Weight in a distant band can pull a mark far out, and the centre too.", "The shares of the highest filled and the lowest empty state are means over any states that are degenerate with them. Those within 0.3 eV can differ, since a flatter band nearby can outweigh that state.", "The empty d shells of Sr and Ca are projected on for the shares, and not for the counts.", "The d shells of Sr and Ca are wide enough to take in part of the neighbours' states, so their weight in the filled states can be too high.", "The remaining notes are on the crystal's structure and ground state.", "The gap in r²SCAN is typically 20 to 30% too narrow, by our tests."], "caution": "Some of these results are doubtful; see the notes after them.", "values": {"filled_shells": {"Ga 4s": {"electrons_per_atom": 0.5, "centre_eV": -4.98, "lower_mark_eV": -6.4, "upper_mark_eV": -3.2}, "Ga 4p": {"electrons_per_atom": 0.8, "centre_eV": -2.9, "lower_mark_eV": -6.6, "upper_mark_eV": -1.4}, "O 2p": {"electrons_per_atom": 5.1, "centre_eV": -1.64, "lower_mark_eV": -4.4, "upper_mark_eV": -0.3}}, "shares_within_0.3_eV_of_the_valence_band_top_percent": {"O 2p": 95, "Ga 4p": 1, "Sr 4d": 1, "Ca 3d": 1, "the rest": 3}, "shares_within_0.3_eV_of_the_conduction_band_bottom_percent": {"Ga 4s": 24, "O 2p": 11, "Ga 4p": 2, "Sr 4d": 1, "the rest": 62}, "shares_of_the_highest_filled_state_percent": {"O 2p": 96, "the rest": 4}, "shares_of_the_lowest_empty_state_percent": {"Ga 4s": 24, "O 2p": 8, "Sr 4d": 1, "Ga 4p": 1, "the rest": 67}}, "structure": {"cell": {"a": 8.07, "b": 9.107, "c": 5.145}, "sites": [["Sr", "2a", 0, 0, 0], ["Ca", "2b", 0, 0.5, 0.4374], ["Ga", "8e", 0.2124, 0.333, 0.9683], ["O", "4c", 0.1871, 0, 0.5943], ["O", "4d", 0, 0.3252, 0.0955], ["O", "8e", 0.2104, 0.3398, 0.6103]], "relaxed_in": "r²SCAN", "starting_structure": "a calculated one, made by putting other elements into a structure from the Materials Project or the Crystallography Open Database and relaxing it with the learned potential PET-OMat"}, "ground_state": {"method": "r²SCAN", "program": "our DFT code", "energy_above_hull_meV_per_atom": 12, "magnetic_order": "none"}, "notes_on_the_results": {"notes": ["The rest of the states lies in shells that aren't named, such as most elements' outer s, or in no orbital, as between the atoms. At the conduction-band bottom it is so large that the named shells are a poor description. Most metals' empty p shells aren't projected on, so their neighbours' counts and shares take in part of that weight."]}, "run_times": {"this_property": ["Our DFT code, r²SCAN single point with density of states, 2 runs (14 atoms, 6×6×6 k-mesh, 13×13×13 k-mesh for the density of states): 53 to 59 s each on 16 vCPUs (AMD EPYC).", "Of these, the runs added for the analysis of the shells (methods run: r²SCAN) used 16 vCPU-minutes.", "Of these, the runs added for the analysis of the band edges (methods run: r²SCAN) used 14 vCPU-minutes.", "A calculation may also rest on runs that weren't added for it."]}}